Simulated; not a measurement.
{"formula": "IrPd5", "space_group": "P-6m2", "property": "Bader charges", "method": {"name": "r²SCAN, with Bader's analysis of the density", "program": "our DFT code", "known_error": "In our tests on over 100 crystals, our DFT code's and VASP's mean charges of an element differed by 0.01 e in the median, and by about 0.3 e at most, in perchlorates, where our DFT code's match a calculation with all the electrons."}, "notes": ["A Bader charge is not an oxidation state: in a salt it's usually smaller, and in an alloy it also counts how the atoms share the space.", "Our own script averages the atoms' charges, and gives any maximum of the density on a bond between two like atoms of a non-metal or metalloid to those atoms.", "Electrons between the atoms, as in an electride, count as an atom's unless the density has a maximum there.", "The values leave out spin–orbit coupling.", "The remaining notes are on the crystal's structure and ground state.", "The magnetic orders were compared without spin–orbit coupling, which is strong on Ir, and can change which is lowest.", "r²SCAN can give a metal moments that are too large, or that the real one lacks, and can choose the wrong order."], "structure": {"cell": {"a": 2.742, "c": 13.701}, "sites": [["Ir", "1a", 0, 0, 0], ["Pd", "1d", "1/3", "2/3", 0.5], ["Pd", "2g", 0, 0, 0.3322], ["Pd", "2h", "1/3", "2/3", 0.1633]], "relaxed_in": "r²SCAN", "starting_structure": "a calculated one from the Alexandria database"}, "values": {"mean_charges_e": {"Ir": -0.01, "Pd": 0.0}, "mean_basin_volumes_Å3": {"Ir": 15.4, "Pd": 14.8}}, "ground_state": {"method": "r²SCAN", "program": "our DFT code", "energy_above_hull_meV_per_atom": 83, "magnetic_order": "ferromagnetic"}, "run_times": {"this_property": ["Our DFT code, r²SCAN single point with Bader charges (6 atoms, 1,296 k-points, spin-polarised): 2.8 min on 4 vCPUs (Intel Xeon)."]}}